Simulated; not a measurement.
{"formula": "KNa2NiO2", "space_group": "I4/mmm", "property": "electric field gradients and quadrupole couplings", "method": {"name": "r²SCAN", "program": "our DFT code", "known_error": "In our tests on 74 crystals, none a known magnet or with a U, 83 quadrupole couplings lay typically 10% from the measured ones, but small ones can be far off, and in four salts with nearly degenerate d orbitals Fe's Mössbauer splittings were mostly 1.6 to 3 times too large."}, "notes": ["The gradients are for atoms at rest. Vzz is the tensor's principal value of largest size. A coupling is the size of eQVzz/h, for the isotope's tabulated quadrupole moment Q (Stone, IAEA, INDC(NDS)-0833, 2021).", "The gradient at Ni is less sure than the known error says. In our repeats of gradients over 0.3 × 10²¹ V/m² that passed our other checks, our DFT code's and VASP's sizes differed by over a quarter at 17 of 48 sites of Ni and 12 of 44 of Ir, against 4% of all others.", "The gradients are those of the magnetic state, whose order, uneven filling of the orbitals or slight distortion can give a site a gradient or an asymmetry that the structure's symmetry forbids. Where it makes a site's atoms differ, the largest is given. An NQR line leaves out the hyperfine field of that order, which would split it.", "The remaining notes are on the crystal's structure and ground state.", "r²SCAN can choose the wrong magnetic order, or give one to a crystal that really has none."], "caution": "Some of these results are doubtful; see the notes after them.", "values": {"sites": {"K": {"Vzz_1e21_V_per_m2": -2.04, "asymmetry": 0.12, "isotope": "39K", "quadrupole_coupling_size_MHz": 2.98, "highest_NQR_line_MHz": 1.49}, "Na": {"Vzz_1e21_V_per_m2": 2.6, "asymmetry": 0.22, "Vzz_axis": "along c", "isotope": "23Na", "quadrupole_coupling_size_MHz": 6.53, "highest_NQR_line_MHz": 3.29}, "Ni": {"Vzz_1e21_V_per_m2": 17.1, "asymmetry": 0.96, "isotope": "61Ni", "quadrupole_coupling_size_MHz": 66.9, "highest_NQR_line_MHz": 38.3}, "O": {"Vzz_1e21_V_per_m2": -4.28, "asymmetry": 0.01, "isotope": "17O", "quadrupole_coupling_size_MHz": 2.65, "highest_NQR_line_MHz": 0.795}}}, "structure": {"cell": {"a": 4.621, "c": 9.083}, "sites": [["K", "2a", 0, 0, 0], ["Na", "4d", 0, 0.5, 0.25], ["Ni", "2b", 0, 0, 0.5], ["O", "4e", 0, 0, 0.3069]], "relaxed_in": "r²SCAN", "starting_structure": "a calculated one from the Materials Cloud three-dimensional crystals database, as copied in the data set Massive Atomic Diversity"}, "ground_state": {"method": "r²SCAN", "program": "our DFT code", "energy_above_hull_meV_per_atom": 18, "magnetic_order": "antiferromagnetic", "kind_of_order_is_decided_in_this_method": false}, "notes_on_the_results": {"notes": ["Where the asymmetry is near 1, Vzz's sign and axis say little.", "The remaining notes are on the crystal's structure and ground state.", "The magnetic order is undecided, since the lowest states are too close to rank with confidence.", "The gap depends on the order: in r²SCAN and on the same k-points, another state, with a net moment of 1.0 μB per formula unit, has a gap that is 0.10 eV narrower.", "In its magnetic order, a distortion shifts atoms by up to 0.03 Å, which is averaged out in the structure that is given.", "Without a U, the gap in r²SCAN of a compound with moments on an open d shell can be several times too narrow."]}, "run_times": {"this_property": ["Our DFT code, r²SCAN single point with electric field gradients (12 atoms, 256 k-points, spin-polarised): 18 s on 16 vCPUs (AMD EPYC)."]}}